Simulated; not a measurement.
{"formula": "CsBaAcBr6", "space_group": "P-31c", "property": "orbital make-up of the electronic states", "method": {"name": "r²SCAN+rVV10, with Löwdin's projections of the states", "program": "our DFT code", "known_error": "In our tests on 61 crystals, our DFT code and VASP agreed within 0.05 eV on a centre and 1 point on a share nine times in ten, but another choice of orbitals often changes a share by 10 to 60% of itself, and typically moves a centre by 0.1 eV, or by 0.3 for an early metal's d and 0.7 for a metal's p."}, "notes": ["Our DFT code projects the states on free atoms' orbitals, made orthogonal by Löwdin's method, and our own script averages over energy, so counts and shares are approximate.", "A shell's centre is the mean energy of the middle 80% of its filled states, over all its element's atoms, and its marks are the means around their 10% and 90% points. Its count includes its share of the bonds, so a formally empty shell has one too.", "Energies are from the valence-band top, and states are counted down to −12 eV, or −17 for Cs 5p, Ba 5p, Ac 6d and Br 4p. A shell may have gaps between its marks, so its centre is a mean and needn't be a level. Weight in a distant band can pull a mark far out, and the centre too.", "The shares of the highest filled and the lowest empty state are means over any states that are degenerate with them. Those within 0.3 eV can differ, since a flatter band nearby can outweigh that state.", "The empty d shell of Ba is projected on for the shares, and not for the counts.", "The empty d shell of Cs isn't projected on, so the other atoms' shares take in part of that weight.", "The d shells of Ba and Ac are wide enough to take in part of the neighbours' states, so their weight in the filled states can be too high.", "The f shell of Ac is empty in the free atom, so its count is mixed in from other states, and its weight in the filled states depends much on the projection.", "These states are calculated without spin–orbit coupling, which would split Ba 5p, Br 4p and Cs 5p.", "The remaining notes are on the crystal's structure and ground state.", "The gap of a halide in r²SCAN+rVV10 is typically 25 to 35% too narrow, by our tests."], "caution": "Some of these results are doubtful; see the notes after them.", "values": {"filled_shells": {"Cs 5p": {"electrons_per_atom": 6.0, "centre_eV": -6.12, "lower_mark_eV": -6.1, "upper_mark_eV": -6.1}, "Ba 5p": {"electrons_per_atom": 6.0, "centre_eV": -10.8, "lower_mark_eV": -11.5, "upper_mark_eV": -10.8}, "Ac 6d": {"electrons_per_atom": 1.6, "centre_eV": null, "lower_mark_eV": null, "upper_mark_eV": -0.7}, "Ac 5f": {"electrons_per_atom": 0.4, "centre_eV": -0.48, "lower_mark_eV": -1.1, "upper_mark_eV": -0.1}, "Br 4p": {"electrons_per_atom": 5.6, "centre_eV": -0.7, "lower_mark_eV": -1.4, "upper_mark_eV": -0.1}}, "shares_within_0.3_eV_of_the_valence_band_top_percent": {"Br 4p": 96, "Ac 5f": 1, "Ba 5d": 1, "Ac 6d": 1, "the rest": 2}, "shares_within_0.3_eV_of_the_conduction_band_bottom_percent": {"Ac 6d": 5, "Ba 5d": 2, "Br 4p": 2, "Ac 5f": 1, "the rest": 90}, "shares_of_the_highest_filled_state_percent": {"Br 4p": 96, "Ac 5f": 3, "the rest": 1}, "shares_of_the_lowest_empty_state_percent": {"Ac 6d": 2, "Ba 5d": 1, "Ac 5f": 1, "the rest": 96}}, "structure": {"cell": {"a": 8.311, "c": 13.864}, "sites": [["Cs", "2b", 0, 0, 0], ["Ba", "2c", "1/3", "2/3", 0.25], ["Ac", "2d", "2/3", "1/3", 0.25], ["Br", "12i", 0.0156, 0.3822, 0.627]], "relaxed_in": "r²SCAN+rVV10", "starting_structure": "a calculated one from the Alexandria database"}, "ground_state": {"method": "r²SCAN+rVV10", "program": "our DFT code", "energy_above_hull_meV_per_atom": 126, "magnetic_order": "none"}, "notes_on_the_results": {"notes": ["Part of Ac 6d lies far down, among the s bands, which pull its lower mark down to −13.0 eV, and can pull its centre too, which comes out at −2.87 eV, so neither is given as a value.", "The highest energy at which Cs 5p holds most of the states is −6.06 eV, and the next band begins 4.35 eV above that. The highest energy at which Ba 5p holds most of the states is −10.76 eV, and the next band begins 4.60 eV above that.", "The rest of the states lies in shells that aren't named, such as most elements' outer s, or in no orbital, as between the atoms. At the conduction-band bottom it is so large that the named shells are a poor description. Most metals' empty p shells aren't projected on, so their neighbours' counts and shares take in part of that weight."]}, "run_times": {"this_property": ["Our DFT code, r²SCAN+rVV10 single point with density of states, 2 runs (18 atoms, 48 k-points, 256-point k-mesh for the density of states): 25 to 80 s each on 16 vCPUs.", "Of these, the runs added for the analysis of the shells (methods run: r²SCAN+rVV10) used 21 vCPU-minutes.", "Of these, the runs added for the analysis of the band edges (methods run: r²SCAN+rVV10) used 6.7 vCPU-minutes.", "A calculation may also rest on runs that weren't added for it."]}}